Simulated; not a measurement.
{"formula": "Rh2SnP", "space_group": "P2_1/c", "property": "orbital make-up of the electronic states", "method": {"name": "r²SCAN, with Löwdin's projections of the states", "program": "our DFT code", "known_error": "In our tests on 61 crystals, our DFT code and VASP agreed within 0.05 eV on a centre and 1 point on a share nine times in ten, but another choice of orbitals often changes a share by 10 to 60% of itself, and typically moves a centre by 0.1 eV, or by 0.3 for an early metal's d and 0.7 for a metal's p."}, "notes": ["Our DFT code projects the states on free atoms' orbitals, made orthogonal by Löwdin's method, and our own script averages over energy, so counts and shares are approximate.", "A shell's centre is the mean energy of the middle 80% of its filled states, over all its element's atoms, and its marks are the means around their 10% and 90% points. Its count includes its share of the bonds, so a formally empty shell has one too.", "Energies are from the Fermi level, and states are counted down to −12 eV, or −17 for Sn 5s, Sn 5p and P 3p. A shell may have gaps between its marks, so its centre is a mean and needn't be a level. Weight in a distant band can pull a mark far out, and the centre too.", "Densities of states are of both spins, and are converged to about 5%, except beside narrow peaks and in dips. Those at the Fermi level are averaged over about 0.1 eV, so beside a steep edge they take in its tail.", "The rest of the states lies in shells that aren't named, such as most elements' outer s, or in no orbital, as between the atoms. Most metals' empty p shells aren't projected on, so their neighbours' counts and shares take in part of that weight.", "These states are calculated without spin–orbit coupling, which would split Sn 5p."], "structure": {"cell": {"a": 7.26, "b": 6.277, "c": 5.578, "beta": 90.38}, "sites": [["Rh", "4e", 0.0907, 0.2043, 0.4987], ["Rh", "4e", 0.3182, 0.7128, 0.0075], ["Sn", "4e", 0.3857, 0.1036, 0.211], ["P", "4e", 0.1183, 0.5603, 0.3048]], "relaxed_in": "r²SCAN", "starting_structure": "a calculated one from the Alexandria database"}, "values": {"filled_shells": {"Rh 4d": {"electrons_per_atom": 8.3, "centre_eV": -3.43, "lower_mark_eV": -6.0, "upper_mark_eV": -1.5}, "Sn 5s": {"electrons_per_atom": 1.4, "centre_eV": -8.25, "lower_mark_eV": -10.2, "upper_mark_eV": -3.6}, "Sn 5p": {"electrons_per_atom": 2.5, "centre_eV": -4.09, "lower_mark_eV": -8.2, "upper_mark_eV": -1.3}, "P 3p": {"electrons_per_atom": 3.3, "centre_eV": -5.41, "lower_mark_eV": -7.5, "upper_mark_eV": -1.9}}, "states_at_the_fermi_level_per_eV_per_atom": 0.18, "mean_states_per_eV_per_atom_in_ranges_from_the_fermi_level": {"−1.5 to 0 eV": 0.35, "−0.3 to 0 eV": 0.15, "0 to 0.3 eV": 0.38, "0 to 1.5 eV": 0.46}, "shares_at_the_fermi_level_percent": {"Rh 4d": 64, "P 3p": 16, "Sn 5p": 10, "Sn 5s": 3, "the rest": 7}, "states_at_the_fermi_level_per_eV_per_atom_of_its_element": {"Rh 4d": 0.23, "Sn 5s": 0.024, "Sn 5p": 0.074, "P 3p": 0.11}}, "ground_state": {"method": "r²SCAN", "program": "our DFT code", "energy_above_hull_meV_per_atom": 0, "magnetic_order": "none"}, "notes_on_the_results": {"notes": ["Within 1.5 eV of the Fermi level the density of states, per eV and atom and averaged over about 0.1 eV, is highest (0.86) at the lower end of that range. Within 1.5 eV of the Fermi level it is lowest (0.15) at −0.05 eV."]}, "run_times": {"this_property": ["Our DFT code, r²SCAN single point with density of states (16 atoms, 210 k-points, 1,188-point k-mesh for the density of states): 89 s on 16 vCPUs (Intel Xeon)."]}}